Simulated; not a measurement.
{"formula": "CrVO4", "space_group": "P2_1", "property": "orbital make-up of the electronic states", "method": {"name": "r²SCAN+U (U = 1 eV on Cr and 1 eV on V), with Löwdin's projections of the states", "program": "our DFT code", "known_error": "In our tests on eleven compounds of Cr to Ni, VASP's U, which acts on other orbitals than our DFT code's, gave the d states 1 to 9 points more of the valence edge, in one made the lowest empty state another band's, and moved the d states' centre up by up to 0.4 eV and the anion's p down by up to 0.6 in the five where those were compared, while another choice of orbitals often changes a share by 10 to 60% of itself."}, "notes": ["Our DFT code projects the states on free atoms' orbitals, made orthogonal by Löwdin's method, and our own script averages over energy, so counts and shares are approximate.", "A shell's centre is the mean energy of the middle 80% of its filled states, over all its element's atoms, and its marks are the means around their 10% and 90% points. Its count includes its share of the bonds, so a formally empty shell has one too.", "What a shell has below the lowest energy that is counted, as in the 2s bands of N, O and F, is left out, so its count can be short.", "Energies are from the valence-band top, and states are counted down to −12 eV. A shell may have gaps between its marks, so its centre is a mean and needn't be a level. Weight in a distant band can pull a mark far out, and the centre too.", "The U lowers the filled states of the shell that it acts on and raises the empty ones, so these figures depend on its size.", "The shares of the highest filled and the lowest empty state are means over any states that are degenerate with them. Those within 0.3 eV can differ, since a flatter band nearby can outweigh that state.", "The rest of the states lies in shells that aren't named, such as most elements' outer s, or in no orbital, as between the atoms. Most metals' empty p shells aren't projected on, so their neighbours' counts and shares take in part of that weight.", "The remaining notes are on the crystal's structure and ground state.", "In our tests on oxides, the gap in r²SCAN with a U missed measured ones by 0.5 eV on average, and was about as often too wide as too narrow.", "r²SCAN+U can choose the wrong magnetic order, or give one to a crystal that really has none."], "structure": {"cell": {"a": 5.339, "b": 4.575, "c": 5.394, "beta": 114.93}, "sites": [["Cr", "2a", 0.0006, 0, 0.25], ["V", "2a", 0.4757, 0.4477, 0.2393], ["O", "2a", 0.1694, 0.6849, 0.1179], ["O", "2a", 0.1693, 0.8158, 0.614], ["O", "2a", 0.3548, 0.1961, 0.4116], ["O", "2a", 0.357, 0.2933, 0.9186]], "relaxed_in": "r²SCAN+U (U = 1 eV on Cr and 1 eV on V)", "starting_structure": "a calculated one from the Alexandria database"}, "values": {"filled_shells": {"Cr 3d": {"electrons_per_atom": 4.0, "centre_eV": -2.74, "lower_mark_eV": -5.9, "upper_mark_eV": -0.6}, "V 3d": {"electrons_per_atom": 2.8, "centre_eV": -4.84, "lower_mark_eV": -6.5, "upper_mark_eV": -2.1}, "O 2p": {"electrons_per_atom": 4.8, "centre_eV": -3.99, "lower_mark_eV": -6.2, "upper_mark_eV": -1.8}}, "shares_within_0.3_eV_of_the_valence_band_top_percent": {"Cr 3d": 48, "O 2p": 43, "V 3d": 5, "the rest": 4}, "shares_within_0.3_eV_of_the_conduction_band_bottom_percent": {"V 3d": 69, "O 2p": 19, "Cr 3d": 9, "the rest": 3}, "shares_of_the_highest_filled_state_percent": {"Cr 3d": 50, "O 2p": 42, "V 3d": 2, "the rest": 6}, "shares_of_the_lowest_empty_state_percent": {"V 3d": 71, "O 2p": 22, "Cr 3d": 5, "the rest": 2}, "other_spins_edge_below_the_valence_band_top_eV": 0.97, "other_spins_edge_above_the_conduction_band_bottom_eV": 0.19, "top_and_bottom_have_opposite_spins": false}, "ground_state": {"method": "r²SCAN+U", "program": "our DFT code", "energy_above_hull_meV_per_atom": 37, "magnetic_order": "ferromagnetic"}, "notes_on_the_results": {"notes": ["The remaining notes are on the crystal's structure and ground state.", "The crystal's relaxation began in space group P2_1/c with 12 atoms in the primitive cell, and didn't keep that symmetry.", "The crystal lies 37 meV per atom above another structure of this formula, a measured one (COD 1537316) in space group Cmcm.", "The gap depends on the magnetic order: on the k-points of the final runs in r²SCAN+U, an order with opposed spins at +14.2 meV per Cr has a gap about 0.5 eV wider than the given order's."]}, "run_times": {"this_property": ["Our DFT code, r²SCAN+U single point with density of states (24 atoms, 140 k-points, 720-point k-mesh for the density of states, spin-polarised): 5.7 min on 16 vCPUs (Intel Xeon)."]}}